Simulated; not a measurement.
{"series": "Core levels after a step on α-cristobalite SiO₂(101) with 4.9 single silanols per nm²: first HfCp(NMe₂)₃ binds at O–H and loses NMe₂ as HNMe₂; and in this step H₂O replaces the grafted group's L with OH, releasing HL", "what_changes": "which ligand L reacts", "about": "These values are gathered from the members' own records, and the series may have further members that aren't given here. A pair of members is compared in the methods that have both. The methods disagree on it if two put it in opposite orders, each by more than any stated margin, and it's otherwise too close to tell if one is within that margin. Signs are counted likewise. A percentage is null where the mean size is within the margin. Agreement between methods doesn't show that they're right.", "quantities": [{"quantity": "Hf 4f7/2 binding energy from the clean face's vacuum level, in eV", "methods_and_checks": ["Plane-wave PAW DFT in VASP 6.6.1, as the difference of total energies with and without a core hole, corrected on a surface for the hole's periodic images. Each functional takes the same structure, which r²SCAN+rVV10 in our DFT code relaxed, mostly from a learned potential's proposal. Each element's binding energies are tied to one measured line, so the functionals' agreement on their size shows little, and it's their changes between members that test them. The runs have a frozen core, and on our test molecules r²SCAN's 2p shifts of Al, Si, P and S were on average 6 to 7% larger than all-electron PySCF's, by up to 0.6 eV, and some metals' were off by as large a share or more. A small shift whose initial- and final-state parts nearly cancel can be off by a larger one. A member with unlike atoms of an element gives the sort that its note names. Unless the quantity names an element, that atom can be of another element from one member to the next, as the one that binds comes first. Outside metals each face has its own zero, its vacuum level, so a change of binding energy between faces includes that of their potentials, and spectra wouldn't show it as it stands. Members can differ in their site and coverage, and their own records have the known errors."], "members": [{"member": "Cp", "note": "4f7/2 of Hf in C4H13HfN2O, bonded to 2 N and O, and to 2 O of the surface; its sort is unchecked against measurements", "r²SCAN": 21.82, "HSE06": 21.83, "PBEsol": 21.5}, {"member": "NMe₂", "note": "4f7/2 of Hf in C7H12HfNO, bonded to O, N and 5 C, and to O of the surface; its sort is unchecked against measurements", "r²SCAN": 21.77, "HSE06": 21.71, "PBEsol": 21.46}], "agreement": {"margin": 0.1, "all methods": {"on_each_member's_sign": {"agree": 2, "disagree": 0}, "on_each_pair's_order": {"agree": 0, "disagree": 0, "too_close_to_tell": 1}}, "HSE06 against r²SCAN": {"on_each_member's_sign": {"agree": 2, "disagree": 0}, "on_each_pair's_order": {"agree": 0, "disagree": 0, "too_close_to_tell": 1}, "mean_difference": -0.025, "mean_absolute_difference_as_percent_of_the_mean_size": 0.2, "mean_absolute_difference_in_changes_between_members_as_percent_of_their_mean_size": null}, "PBEsol against r²SCAN": {"on_each_member's_sign": {"agree": 2, "disagree": 0}, "on_each_pair's_order": {"agree": 0, "disagree": 0, "too_close_to_tell": 1}, "mean_difference": -0.315, "mean_absolute_difference_as_percent_of_the_mean_size": 1.4, "mean_absolute_difference_in_changes_between_members_as_percent_of_their_mean_size": null}}}, {"quantity": "O 1s binding energy from the clean face's vacuum level, in eV", "methods_and_checks": ["Plane-wave PAW DFT in VASP 6.6.1, as the difference of total energies with and without a core hole, corrected on a surface for the hole's periodic images. Each functional takes the same structure, which r²SCAN+rVV10 in our DFT code relaxed, mostly from a learned potential's proposal. Each element's binding energies are tied to one measured line, so the functionals' agreement on their size shows little, and it's their changes between members that test them. The runs have a frozen core, and on our test molecules r²SCAN's 2p shifts of Al, Si, P and S were on average 6 to 7% larger than all-electron PySCF's, by up to 0.6 eV, and some metals' were off by as large a share or more. A small shift whose initial- and final-state parts nearly cancel can be off by a larger one. A member with unlike atoms of an element gives the sort that its note names. Unless the quantity names an element, that atom can be of another element from one member to the next, as the one that binds comes first. Outside metals each face has its own zero, its vacuum level, so a change of binding energy between faces includes that of their potentials, and spectra wouldn't show it as it stands. Members can differ in their site and coverage, and their own records have the known errors."], "members": [{"member": "Cp", "note": "1s of O in C4H13HfN2O, bonded to H and Hf; its sort is unchecked against measurements", "r²SCAN": 537.49, "HSE06": 537.47, "PBEsol": 537.53}, {"member": "NMe₂", "note": "1s of O in C7H12HfNO, bonded to H and Hf; its sort is unchecked against measurements", "r²SCAN": 537.29, "HSE06": 537.25, "PBEsol": 537.33}], "agreement": {"margin": 0.1, "all methods": {"on_each_member's_sign": {"agree": 2, "disagree": 0}, "on_each_pair's_order": {"agree": 1, "disagree": 0}}, "HSE06 against r²SCAN": {"on_each_member's_sign": {"agree": 2, "disagree": 0}, "on_each_pair's_order": {"agree": 1, "disagree": 0}, "mean_difference": -0.03, "mean_absolute_difference_as_percent_of_the_mean_size": 0.0, "mean_absolute_difference_in_changes_between_members_as_percent_of_their_mean_size": 10.0}, "PBEsol against r²SCAN": {"on_each_member's_sign": {"agree": 2, "disagree": 0}, "on_each_pair's_order": {"agree": 1, "disagree": 0}, "mean_difference": 0.04, "mean_absolute_difference_as_percent_of_the_mean_size": 0.0, "mean_absolute_difference_in_changes_between_members_as_percent_of_their_mean_size": 0.0}}}, {"quantity": "N 1s binding energy from the clean face's vacuum level, in eV", "methods_and_checks": ["Plane-wave PAW DFT in VASP 6.6.1, as the difference of total energies with and without a core hole, corrected on a surface for the hole's periodic images. Each functional takes the same structure, which r²SCAN+rVV10 in our DFT code relaxed, mostly from a learned potential's proposal. Each element's binding energies are tied to one measured line, so the functionals' agreement on their size shows little, and it's their changes between members that test them. The runs have a frozen core, and on our test molecules r²SCAN's 2p shifts of Al, Si, P and S were on average 6 to 7% larger than all-electron PySCF's, by up to 0.6 eV, and some metals' were off by as large a share or more. A small shift whose initial- and final-state parts nearly cancel can be off by a larger one. A member with unlike atoms of an element gives the sort that its note names. Unless the quantity names an element, that atom can be of another element from one member to the next, as the one that binds comes first. Outside metals each face has its own zero, its vacuum level, so a change of binding energy between faces includes that of their potentials, and spectra wouldn't show it as it stands. Members can differ in their site and coverage, and their own records have the known errors."], "members": [{"member": "Cp", "note": "1s of N in C4H13HfN2O, bonded to 2 C and Hf; its sort is unchecked against measurements", "r²SCAN": 403.57, "HSE06": 403.61, "PBEsol": 403.77}, {"member": "NMe₂", "note": "1s of N in C7H12HfNO, bonded to 2 C and Hf; its sort is unchecked against measurements", "r²SCAN": 403.48, "HSE06": 403.51, "PBEsol": 403.65}], "agreement": {"margin": 0.1, "all methods": {"on_each_member's_sign": {"agree": 2, "disagree": 0}, "on_each_pair's_order": {"agree": 0, "disagree": 0, "too_close_to_tell": 1}}, "HSE06 against r²SCAN": {"on_each_member's_sign": {"agree": 2, "disagree": 0}, "on_each_pair's_order": {"agree": 0, "disagree": 0, "too_close_to_tell": 1}, "mean_difference": 0.035, "mean_absolute_difference_as_percent_of_the_mean_size": 0.0, "mean_absolute_difference_in_changes_between_members_as_percent_of_their_mean_size": null}, "PBEsol against r²SCAN": {"on_each_member's_sign": {"agree": 2, "disagree": 0}, "on_each_pair's_order": {"agree": 0, "disagree": 0, "too_close_to_tell": 1}, "mean_difference": 0.185, "mean_absolute_difference_as_percent_of_the_mean_size": 0.0, "mean_absolute_difference_in_changes_between_members_as_percent_of_their_mean_size": null}}}, {"quantity": "C 1s binding energy from the clean face's vacuum level, in eV", "methods_and_checks": ["Plane-wave PAW DFT in VASP 6.6.1, as the difference of total energies with and without a core hole, corrected on a surface for the hole's periodic images. Each functional takes the same structure, which r²SCAN+rVV10 in our DFT code relaxed, mostly from a learned potential's proposal. Each element's binding energies are tied to one measured line, so the functionals' agreement on their size shows little, and it's their changes between members that test them. The runs have a frozen core, and on our test molecules r²SCAN's 2p shifts of Al, Si, P and S were on average 6 to 7% larger than all-electron PySCF's, by up to 0.6 eV, and some metals' were off by as large a share or more. A small shift whose initial- and final-state parts nearly cancel can be off by a larger one. A member with unlike atoms of an element gives the sort that its note names. Unless the quantity names an element, that atom can be of another element from one member to the next, as the one that binds comes first. Outside metals each face has its own zero, its vacuum level, so a change of binding energy between faces includes that of their potentials, and spectra wouldn't show it as it stands. Members can differ in their site and coverage, and their own records have the known errors."], "members": [{"member": "Cp", "note": "1s of C in C4H13HfN2O, bonded to 3 H and N; the mean of 3 at 290.99 and 1 at 291.53 in r²SCAN; its sort is unchecked against measurements", "r²SCAN": 291.13, "HSE06": 291.15, "PBEsol": 291.1}, {"member": "NMe₂", "note": "1s of C in C7H12HfNO, bonded to H, 2 C and Hf; its sort is unchecked against measurements", "r²SCAN": 290.28, "HSE06": 290.39, "PBEsol": 290.31}], "agreement": {"margin": 0.1, "all methods": {"on_each_member's_sign": {"agree": 2, "disagree": 0}, "on_each_pair's_order": {"agree": 1, "disagree": 0}}, "HSE06 against r²SCAN": {"on_each_member's_sign": {"agree": 2, "disagree": 0}, "on_each_pair's_order": {"agree": 1, "disagree": 0}, "mean_difference": 0.065, "mean_absolute_difference_as_percent_of_the_mean_size": 0.0, "mean_absolute_difference_in_changes_between_members_as_percent_of_their_mean_size": 10.6}, "PBEsol against r²SCAN": {"on_each_member's_sign": {"agree": 2, "disagree": 0}, "on_each_pair's_order": {"agree": 1, "disagree": 0}, "mean_difference": 0.0, "mean_absolute_difference_as_percent_of_the_mean_size": 0.0, "mean_absolute_difference_in_changes_between_members_as_percent_of_their_mean_size": 7.1}}}, {"quantity": "shift from the substrate's own line, of a surface atom that the species has changed, in eV", "methods_and_checks": ["Plane-wave PAW DFT in VASP 6.6.1, as the difference of total energies with and without a core hole, corrected on a surface for the hole's periodic images. Each functional takes the same structure, which r²SCAN+rVV10 in our DFT code relaxed, mostly from a learned potential's proposal. Each element's binding energies are tied to one measured line, so the functionals' agreement on their size shows little, and it's their changes between members that test them. The runs have a frozen core, and on our test molecules r²SCAN's 2p shifts of Al, Si, P and S were on average 6 to 7% larger than all-electron PySCF's, by up to 0.6 eV, and some metals' were off by as large a share or more. A small shift whose initial- and final-state parts nearly cancel can be off by a larger one. A member with unlike atoms of an element gives the sort that its note names. Unless the quantity names an element, that atom can be of another element from one member to the next, as the one that binds comes first. Outside metals each face has its own zero, its vacuum level, so a change of binding energy between faces includes that of their potentials, and spectra wouldn't show it as it stands. Members can differ in their site and coverage, and their own records have the known errors."], "members": [{"member": "Cp", "note": "1s of surface O bonded to Si, and to Hf of the species; its sort is unchecked against measurements", "r²SCAN": -1.04, "HSE06": -1.03, "PBEsol": -0.97}, {"member": "NMe₂", "note": "1s of surface O bonded to Si, and to Hf of the species; its sort is unchecked against measurements", "r²SCAN": -1.37, "HSE06": -1.36, "PBEsol": -1.3}], "agreement": {"margin": 0.1, "all methods": {"on_each_member's_sign": {"agree": 2, "disagree": 0}, "on_each_pair's_order": {"agree": 1, "disagree": 0}}, "HSE06 against r²SCAN": {"on_each_member's_sign": {"agree": 2, "disagree": 0}, "on_each_pair's_order": {"agree": 1, "disagree": 0}, "mean_difference": 0.01, "mean_absolute_difference_as_percent_of_the_mean_size": 0.8, "mean_absolute_difference_in_changes_between_members_as_percent_of_their_mean_size": 0.0}, "PBEsol against r²SCAN": {"on_each_member's_sign": {"agree": 2, "disagree": 0}, "on_each_pair's_order": {"agree": 1, "disagree": 0}, "mean_difference": 0.07, "mean_absolute_difference_as_percent_of_the_mean_size": 5.8, "mean_absolute_difference_in_changes_between_members_as_percent_of_their_mean_size": 0.0}}}]}